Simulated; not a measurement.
{"formula": "C13H16N4O2", "space_group": "P-1", "property": "effective masses", "method": {"name": "r²SCAN+rVV10 without spin–orbit coupling or phonons, as the bare bands' conductivity masses, averaged over each edge's carriers at 300 K", "program": "The DFT code and BoltzTraP2 26.3.1"}, "notes": ["A carrier's mass is the harmonic mean over directions.", "The distance to the next band is the least at one k-point, among the states within 0.1 eV of the edge.", "A density-of-states mass gives the effective density of states at 300 K, and can lie under the conductivity mass where a band isn't parabolic.", "Values are capped at 50 mₑ. A heavier mass is only rough, and the interpolation's noise can make it far too light.", "Coordinates of k are in the reciprocal axes of the conventional cell.", "The remaining notes are on the crystal's structure and ground state.", "In a crystal of molecules, the gap in r²SCAN+rVV10 was typically 35 to 45% narrower than by G₀W₀ in our tests."], "caution": "Some of these results are doubtful; see the notes after them.", "values": {"electron_mass_mₑ": 2.7, "electron_masses_by_direction_mₑ": {"at 5° from the normal to the bc plane": 1.4, "at 17° from [011]": 3.7, "at 16° from [01−1]": 9.0}, "electron_density_of_states_mass_mₑ": 3.6, "effective_density_of_conduction_states_at_300_K_per_cm3": 1.7e+20, "conduction_bottom_at": "zone-boundary point k = (0, 0.5, 0)", "distance_to_the_next_conduction_band_eV": 0.0, "hole_mass_mₑ": 38, "hole_masses_by_direction_mₑ": {"at 9° from the normal to the ab plane": 25, "at 9° from b": 33, "at 4° from a": "over 50"}, "hole_density_of_states_mass_mₑ": 13, "effective_density_of_valence_states_at_300_K_per_cm3": 1.2e+21, "valence_top_at": "zone-boundary point k = (0.5, 0.5, 0)", "distance_to_the_next_valence_band_eV": 0.01}, "structure": {"cell": {"a": 7.006, "b": 7.089, "c": 12.606, "alpha": 79.77, "beta": 80.28, "gamma": 85.14}, "sites": [["C", "2i", 0.0017, 0.1939, 0.3229], ["C", "2i", 0.0045, 0.6701, 0.3778], ["C", "2i", 0.0164, 0.2104, 0.8137], ["C", "2i", 0.0933, 0.6987, 0.2683], ["C", "2i", 0.1039, 0.2302, 0.2173], ["C", "2i", 0.1669, 0.6095, 0.8423], ["C", "2i", 0.1871, 0.2729, 0.5916], ["C", "2i", 0.1914, 0.7401, 0.6604], ["C", "2i", 0.2128, 0.1552, 0.7811], ["C", "2i", 0.2956, 0.1867, 0.6728], ["C", "2i", 0.2933, 0.6248, 0.2386], ["C", "2i", 0.3101, 0.1597, 0.1896], ["C", "2i", 0.3171, 0.7768, 0.5516], ["H", "2i", 0.0312, 0.1552, 0.9763], ["H", "2i", 0.0689, 0.1143, 0.3897], ["H", "2i", 0.0908, 0.5994, 0.4383], ["H", "2i", 0.1919, 0.758, 0.0575], ["H", "2i", 0.1684, 0.4598, 0.9965], ["H", "2i", 0.2526, 0.2989, 0.5064], ["H", "2i", 0.2401, 0.8668, 0.4912], ["H", "2i", 0.2986, 0.0895, 0.8435], ["H", "2i", 0.3165, 0.0384, 0.1458], ["H", "2i", 0.3669, 0.6417, 0.5227], ["H", "2i", 0.377, 0.1132, 0.2626], ["H", "2i", 0.3856, 0.4473, 0.9046], ["H", "2i", 0.3943, 0.272, 0.1359], ["H", "2i", 0.4478, 0.1455, 0.6507], ["H", "2i", 0.446, 0.8476, 0.5586], ["H", "2i", 0.5094, 0.4632, 0.2887], ["O", "2i", 0.3724, 0.5168, 0.3184], ["O", "2i", 0.3828, 0.6581, 0.1444], ["N", "2i", 0.0204, 0.328, 0.1349], ["N", "2i", 0.0607, 0.8239, 0.0788], ["N", "2i", 0.2523, 0.5128, 0.9246], ["N", "2i", 0.276, 0.6409, 0.7422]], "relaxed_in": "r²SCAN+rVV10", "starting_structure": "a measured one from the Crystallography Open Database"}, "ground_state": {"method": "r²SCAN+rVV10", "program": "dft", "energy_above_hull_meV_per_atom": 127, "magnetic_order": "none"}, "notes_on_the_results": {"notes": ["Holes, whose edge lies at the zone-boundary point k = (0.5, 0.5, 0): 24.8 mₑ at 9° from the normal to the ab plane, 33.3 at 9° from b and 110 at 4° from a, with a harmonic mean of 37.6. Their density-of-states mass, with all bands and valleys, is 13.1 mₑ. At the edge's own wavevector, the next band lies 0.10 eV lower. Among the states within 0.1 eV of the edge, that vertical distance falls to about 0.01 eV.", "The remaining notes are on the crystal's structure and ground state.", "Its volume ends 9% smaller than in the measured structure from which it began. The calculation leaves out thermal and zero-point expansion."], "on_the_method": {"known_error": "We have no test on crystals of molecules or on bands as narrow as its holes', whose masses depend strongly on the functional, and whose real carriers often hop as small polarons."}}, "run_times": {"this_property": ["r²SCAN+rVV10 single point with band energies, 5 runs (70 atoms, 18 k-points): from 20 s (bands at 55 k-points) to 85 s (bands at 253 k-points) on 16 vCPUs, summing to 4.2 min.", "BoltzTraP2, band interpolation and Boltzmann transport (70 atoms, 7 bands, 384 irreducible k-points): 4 s on 4 vCPUs (Intel Xeon).", "Together these used 67 vCPU-minutes."]}}